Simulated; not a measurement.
{"formula": "Bi2Se2S", "space_group": "R3m", "property": "Seebeck coefficient against doping and temperature", "of": {"carriers": "electrons"}, "method": {"name": "Boltzmann equation at a constant relaxation time, on r²SCAN's bands with spin–orbit coupling and without rVV10", "program": "The DFT code and BoltzTraP2 26.3.1", "known_error": "In our tests on 18 doped crystals with gaps under 1 eV in r²SCAN, it missed 76 measured coefficients by 24 μV/K in the median, and nine in ten by under 100. Our checks add no k-points between the lines that a note describes, so a value can occasionally be off by several times what they show, above all where many bands cross near an edge, as in a supercell."}, "notes": ["The undoped values hang on the gap, and the coefficient above all on the assumption that electrons and holes have the same relaxation time. At 300 K they hold only for a perfect crystal, since a real one's defects can outnumber so few carriers.", "Each mass is that of one parabolic band with as many electrons and the same conductivity or Seebeck coefficient. Those are of the electrons alone, and count the undoped crystal's own among them.", "The values without an axis are for grains of all orientations side by side.", "While one sign of carrier conducts, the coefficient depends on how the relaxation time changes with energy, and not on its length. The second set of values has scattering in proportion to the density of states, which in doped crystals missed measurements by more, nearly always falling short, and sometimes had the wrong sign.", "The highest power factor is sought among the dopings of 10¹⁷ to 10²¹ per cm³ that give the coefficient the carriers' own sign, and leave the Fermi level within 0.5 eV of the gap.", "Doping only moves the Fermi level in the static crystal's bands, which is crude at 10²¹ per cm³. Phonon drag and polarons are left out, and whether the crystal can be so doped or so heated isn't calculated.", "The remaining notes are on the crystal's structure and ground state.", "The ground state's two gaps alone don't show whether spin–orbit coupling has inverted the bands.", "Without spin–orbit coupling, the gap in r²SCAN+rVV10 of a compound of Pb, Bi or Po can be far wider than the real one, as it is in PbTe and Bi₂Te₃.", "With spin–orbit coupling a gap in r²SCAN+rVV10 is usually too narrow, unless the bands are inverted, so it needn't be nearer the real one than the gap without."], "caution": "Some of these results are doubtful; see the notes after them.", "values": {"net_doping_per_cm3": [1e+18, 1e+19, 1e+20, 1e+21], "seebeck_coefficient_microvolt_per_K": {"300 K": [-294, -126, -48, null], "600 K": [-146, -202, -90, null], "900 K": [-67, -125, -124, null]}, "seebeck_coefficient_with_scattering_by_density_of_states_microvolt_per_K": {"300 K": [-239, -67, -3, null], "600 K": [-211, -130, -22, null], "900 K": [-152, -135, -48, null]}, "seebeck_coefficient_by_axis_microvolt_per_K": {"a": {"300 K": [-298, -128, -51, null], "600 K": [-170, -208, -93, null], "900 K": [-102, -149, -126, null]}, "c": {"300 K": [null, -97, 24, null], "600 K": [83, -120, -15, null], "900 K": [259, 166, -66, null]}}, "conductivity_over_relaxation_time_1e18_per_ohm_m_s": {"300 K": [0.14, 1.3, 8.6, null], "600 K": [0.42, 1.2, 8.1, null], "900 K": [1.6, 2.0, 7.5, null]}, "conductivity_over_relaxation_time_by_axis_1e18_per_ohm_m_s": {"a": {"300 K": [0.19, 1.8, 13, null], "600 K": [0.57, 1.7, 12, null], "900 K": [2.2, 2.7, 11, null]}, "c": {"300 K": [null, 0.32, 0.77, null], "600 K": [0.12, 0.24, 0.71, null], "900 K": [0.48, 0.45, 0.69, null]}}, "undoped_seebeck_coefficient_microvolt_per_K": {"300 K": -182, "600 K": -99, "900 K": -58}, "undoped_seebeck_coefficient_with_scattering_by_density_of_states_microvolt_per_K": {"300 K": -362, "600 K": -218, "900 K": -153}, "undoped_seebeck_coefficient_by_axis_microvolt_per_K": {"a": {"300 K": -201, "600 K": -128, "900 K": -95}, "c": {"300 K": null, "600 K": 155, "900 K": 269}}, "undoped_conductivity_over_relaxation_time_1e18_per_ohm_m_s": {"300 K": 0.012, "600 K": 0.38, "900 K": 1.6}, "undoped_conductivity_over_relaxation_time_by_axis_1e18_per_ohm_m_s": {"a": {"300 K": 0.015, "600 K": 0.51, "900 K": 2.2}, "c": {"300 K": 0.0043, "600 K": 0.12, "900 K": 0.49}}, "undoped_carriers_of_each_sign_per_cm3": {"300 K": 5.9e+16, "600 K": 2.4e+18, "900 K": 1.3e+19}, "fermi_level_above_the_conduction_band_bottom_eV": {"300 K": [-0.02, 0.07, 0.24, null], "600 K": [-0.05, 0.03, 0.23, null], "900 K": [-0.02, 0.01, 0.2, null]}, "conductivity_mass_in_electron_masses": {"300 K": [0.2, 0.21, 0.33, null], "600 K": [0.24, 0.25, 0.35, null], "900 K": [0.3, 0.3, 0.38, null]}, "seebeck_mass_in_electron_masses": {"300 K": [0.21, 0.22, 0.35, null], "600 K": [0.25, 0.26, 0.34, null], "900 K": [0.3, 0.3, 0.35, null]}, "highest_power_factor_over_relaxation_time_1e10_W_per_m_K2_s": {"300 K": 2.1, "600 K": 6.9, "900 K": 12}, "doping_at_that_power_factor_per_cm3": {"300 K": 1e+19, "600 K": 6e+19, "900 K": 1e+20}, "seebeck_coefficient_at_that_power_factor_microvolt_per_K": {"300 K": -108, "600 K": -114, "900 K": -121}, "gap_of_these_bands_eV": 0.23}, "structure": {"cell": {"a": 4.104, "c": 28.899}, "sites": [["Bi", "3a", 0, 0, 0], ["Bi", "3a", 0, 0, 0.1981], ["Se", "3a", 0, 0, 0.3876], ["Se", "3a", 0, 0, 0.5985], ["S", "3a", 0, 0, 0.8168]], "relaxed_in": "r²SCAN+rVV10", "starting_structure": "a calculated one from the Open Quantum Materials Database"}, "ground_state": {"method": "r²SCAN+rVV10", "program": "dft", "energy_above_hull_meV_per_atom": 23, "magnetic_order": "none"}, "notes_on_the_results": {"notes": ["The undoped crystal's own electrons and holes change the coefficient by 10 μV/K or more up to 10¹⁹ per cm³ at 600 K and up to 10¹⁹ at 900 K, and the second set's often at heavier doping and lower temperature too. Those values hang on the gap, and on giving electrons and holes the same relaxation time. r²SCAN usually makes a gap too narrow. HSE06 gives these bands a gap of 0.38 eV.", "The bands have a gap of 0.23 eV, against a gap of 0.90 eV without spin–orbit coupling.", "Within 0.3 eV of their bottom, the conduction bands have minima at Γ (one valley).", "The sums count the calculated bands' states within 1.2 eV of the band edges, with BoltzTraP2's limit on the Fermi function's argument (fd._FD_XMAX) set to 60. For the second set, our script finds the mean squared velocity at each energy in bins of 0.005 meV, on up to eight randomly shifted k-meshes.", "BoltzTraP2 interpolated the bands from 1,127 k-points that symmetry leaves distinct, and misses further points near the edges by about 1 meV. The crystal's lattice planes lie up to 9.6 Å apart, so each k-point near a band edge was put on a line of 16 across the zone, at right angles to those planes. As a check, the sums were repeated with lines of half as many, and with a Fourier series that is smoother from one line to the next, and on a coarser mesh of the interpolated bands, each time with other random shifts. That changes the given tables of Seebeck coefficients and conductivities by 5% or less, with a coefficient's size taken as at least 86 μV/K and at most 500. Any that it changes by over 5%, or doesn't give, is null, as is an axis's coefficient wherever its conductivity is. So is any mass or power factor that rests on one, or itself changes by over 10%, or whose best doping isn't settled.", "A Seebeck coefficient is also null where the Fermi level would lie over 0.5 eV beyond the gap, which wasn't calculated.", "The remaining notes are on the crystal's structure and ground state.", "The crystal lies 23 meV per atom above another structure of this formula, one built by analogy with a form of Bi₂Te₂S, in space group R-3m."]}, "run_times": {"this_property": ["r²SCAN single point, 2 runs (5 atoms): 7 s (100 k-points) and 9 s (338 k-points) on 4 vCPUs (AMD EPYC).", "r²SCAN single point with band energies, 2 runs (5 atoms, 200 k-points): 10 s (bands at 7 k-points) and 19 s (bands at 104 k-points) on 4 vCPUs (AMD EPYC).", "r²SCAN+SOC single point with band energies, 3 runs (5 atoms, 144 k-points): from 6 s (bands at 45 k-points) to 41 s (bands at 161 k-points) on 16 vCPUs, summing to 67 s.", "r²SCAN+SOC single point with band energies (5 atoms, 144 k-points, bands at 17 k-points): 33 s on 4 vCPUs (Intel Xeon).", "r²SCAN+SOC single point with band energies, 4 runs (5 atoms, 144 k-points, bands at 224 k-points): 91 s to 2.1 min each on 4 vCPUs (Intel Xeon), summing to 7.3 min.", "BoltzTraP2, band interpolation and Boltzmann transport, 4 runs (5 atoms, 12 bands): from 50 s to 1.9 min (both of those: 1,127 irreducible k-points) on 4 vCPUs, summing to 5.9 min.", "BoltzTraP2, band interpolation and search for valleys (5 atoms, 12 bands, 237 irreducible k-points): 20 s on 4 vCPUs (AMD EPYC).", "Together these used 77 vCPU-minutes."]}}